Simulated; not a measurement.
{"material": "amorphous Ca₀.₇Sc₀.₃O₁.₁₅ on 4H-SiC", "family": "amorphous insulators on GaN and silicon carbide", "design": {"channel": "4H-SiC", "host": "Ca", "guest": "Sc", "share": 0.3, "nitrogen": 0}, "what": "one cell of amorphous Ca₀.₇Sc₀.₃O₁.₁₅", "formula": "Ca37Sc16O61", "method": "Quenched from the melt with the learned potential PET-MAD, which also gave the vibrations, and relaxed with its cell in r²SCAN (our DFT code). The gap with vibrations is from one snapshot, so its difference from the gap at rest is noisy. A gap is at Γ. It passes over one filled level for every 20 anions, and up to as many empty ones that are spread over fewer than ten atoms. The optical permittivity is from r²SCAN in VASP.", "check_against_measurements": {"summary": "Barriers for holes were compared with 18 photoemission values from three groups, mostly of simple oxides on GaN. A change of insulator within one group's values was 0.63 eV off, against 1.03 eV for predicting no change, but among the metal oxides alone it was hardly better than predicting no change. Barriers for electrons failed the same check (1.6 eV off, no better than no change), and oxynitrides, the interface's own dipole and the other properties are unchecked.", "properties": {"barrier for holes": {"bar": "missed, with an error in a change of 0.63 eV, where 0.5 was allowed and predicting no change gives 1.03", "least_change_taken_as_resolved": "0.65 eV"}}, "failed": {"barrier for electrons": "an error in a change of 1.63 eV, against a bar of 0.50 and 1.60 for predicting no change"}}, "known_limit": "Against 12 measured cases on GaN and SiC, ten of this method's conduction edges were within about 0.8 eV, as often high as low. MgO's was about 3 eV too low, and that of an oxide of Al and Ti 1.5 eV too high. So a change in the barrier for electrons between insulators was no better than predicting none.", "caveats": ["By our own rule, a cell is partly crystallised if its cations' strongest Bragg peak is over half a perfect crystal's. Glassy ones have 0.15 to 0.4 of it, and some lie between.", "The hybrid's gaps of these glasses can miss those of real films by about 2 eV either way. Silica's is 9.9 eV against a measured 8.9 (Afanas'ev and Stesmans, 2000), and MgO's barriers on GaN are 2.3 eV for holes and 0.1 for electrons, against a measured 1.2 and 2.8 (Supardan and colleagues, 2019)."], "quench_ps": 13.8, "partly_crystallised": false, "gap_ev": {"r2scan": 3.075, "hse06": 3.992, "dielectric_dependent_pbe0": 5.184, "dielectric_dependent_pbe0_with_vibrations": 4.917}, "cations": {"Ca": {"anions_around": 5.216, "median_bond_angstrom": 2.34}, "Sc": {"anions_around": 5.25, "median_bond_angstrom": 2.073}}, "largest_force_left_ev_angstrom": 0.018, "structure_from_learned_potential": {"lattice_angstrom": [[12.351, 0.0, 0.0], [0.0, 12.351, 0.0], [0.0, 0.0, 12.351]], "sites_fractional": [["O", 0.6945, 0.1051, 0.2575], ["Ca", 0.6696, 0.834, 0.9561], ["O", 0.3087, 0.0702, 0.6268], ["O", 0.7148, 0.1916, 0.0412], ["Ca", 0.3122, 0.9657, 0.1276], ["O", 0.2854, 0.4077, 0.3801], ["Sc", 0.0045, 0.0518, 0.4492], ["Sc", 0.4161, 0.5214, 0.336], ["Ca", 0.188, 0.7814, 0.7788], ["Sc", 0.8512, 0.5701, 0.4887], ["O", 0.49, 0.1551, 0.7739], ["Ca", 0.0974, 0.3943, 0.4498], ["O", 0.5849, 0.7887, 0.6392], ["Ca", 0.421, 0.734, 0.5925], ["O", 0.1672, 0.5099, 0.5942], ["Sc", 0.587, 0.7976, 0.206], ["Ca", 0.9645, 0.811, 0.543], ["Ca", 0.4868, 0.9642, 0.6878], ["O", 0.7264, 0.1049, 0.7031], ["Ca", 0.7788, 0.9585, 0.3169], ["O", 0.115, 0.526, 0.1072], ["O", 0.7736, 0.6938, 0.8769], ["Sc", 0.8727, 0.7111, 0.308], ["O", 0.4917, 0.1678, 0.1405], ["O", 0.2741, 0.2984, 0.6638], ["Ca", 0.9199, 0.7912, 0.8186], ["O", 0.496, 0.3202, 0.5954], ["O", 0.9268, 0.8592, 0.265], ["Ca", 0.4672, 0.134, 0.9534], ["O", 0.019, 0.2608, 0.7036], ["Sc", 0.7053, 0.1204, 0.5485], ["Ca", 0.1948, 0.17, 0.0363], ["O", 0.0171, 0.9631, 0.0839], ["O", 0.9089, 0.6451, 0.6262], ["O", 0.3612, 0.8382, 0.4556], ["O", 0.7745, 0.5761, 0.3358], ["O", 0.3738, 0.4683, 0.1784], ["Ca", 0.7353, 0.0781, 0.8888], ["Ca", 0.4894, 0.9547, 0.3917], ["O", 0.7074, 0.5486, 0.5608], ["Sc", 0.0587, 0.3665, 0.089], ["Ca", 0.384, 0.2889, 0.2392], ["Ca", 0.8776, 0.8473, 0.0926], ["O", 0.4481, 0.5708, 0.4921], ["Ca", 0.8728, 0.2696, 0.4127], ["Ca", 0.8719, 0.3754, 0.6733], ["Sc", 0.6145, 0.0544, 0.1282], ["O", 0.8103, 0.7535, 0.4559], ["O", 0.1949, 0.8386, 0.1962], ["Sc", 0.0979, 0.205, 0.2613], ["O", 0.812, 0.3122, 0.2554], ["Ca", 0.1546, 0.3926, 0.7528], ["O", 0.1291, 0.7468, 0.6075], ["O", 0.9023, 0.13, 0.8783], ["Ca", 0.6304, 0.2707, 0.7216], ["Ca", 0.5276, 0.5465, 0.1214], ["O", 0.4621, 0.9007, 0.2101], ["O", 0.7543, 0.345, 0.8261], ["O", 0.1109, 0.3566, 0.9331], ["Ca", 0.8602, 0.1602, 0.1606], ["Ca", 0.2391, 0.0166, 0.8078], ["O", 0.0524, 0.3788, 0.2706], ["Ca", 0.6284, 0.6637, 0.4244], ["Ca", 0.7321, 0.6768, 0.6961], ["O", 0.0754, 0.9101, 0.8309], ["O", 0.898, 0.6644, 0.142], ["O", 0.5885, 0.0009, 0.968], ["O", 0.0771, 0.2079, 0.4397], ["Sc", 0.2181, 0.4642, 0.2233], ["O", 0.2434, 0.6144, 0.3006], ["Sc", 0.7622, 0.3413, 0.9842], ["O", 0.8457, 0.9232, 0.9269], ["Ca", 0.9046, 0.0352, 0.6983], ["Ca", 0.0172, 0.5339, 0.9362], ["O", 0.6307, 0.8434, 0.3615], ["Sc", 0.9997, 0.0069, 0.9343], ["Sc", 0.0775, 0.9492, 0.2383], ["O", 0.993, 0.4716, 0.7664], ["O", 0.6628, 0.438, 0.0641], ["Ca", 0.7634, 0.5976, 0.0281], ["O", 0.3147, 0.0484, 0.9684], ["Ca", 0.6416, 0.2928, 0.2077], ["Ca", 0.3397, 0.7678, 0.2891], ["O", 0.8451, 0.865, 0.6717], ["Ca", 0.0935, 0.6833, 0.1964], ["O", 0.7335, 0.278, 0.5439], ["Ca", 0.7101, 0.8793, 0.5494], ["O", 0.5014, 0.657, 0.2731], ["O", 0.0245, 0.2117, 0.1039], ["O", 0.0913, 0.9257, 0.4075], ["O", 0.8364, 0.042, 0.4882], ["Ca", 0.6126, 0.4076, 0.4864], ["O", 0.7041, 0.9029, 0.1445], ["O", 0.5739, 0.0273, 0.5347], ["Ca", 0.1474, 0.174, 0.61], ["O", 0.1156, 0.1265, 0.8792], ["O", 0.0563, 0.0202, 0.6007], ["O", 0.5282, 0.3982, 0.3204], ["O", 0.6165, 0.7012, 0.0731], ["Sc", 0.3999, 0.2023, 0.6514], ["O", 0.0679, 0.6656, 0.8294], ["O", 0.2163, 0.3041, 0.1613], ["Ca", 0.1647, 0.6459, 0.4611], ["O", 0.3371, 0.8589, 0.7151], ["O", 0.1942, 0.0795, 0.2149], ["Ca", 0.22, 0.9165, 0.549], ["O", 0.9704, 0.0944, 0.2913], ["Sc", 0.0098, 0.2425, 0.8609], ["O", 0.9014, 0.4198, 0.0361], ["Ca", 0.3434, 0.4307, 0.5556], ["O", 0.9231, 0.4247, 0.4968], ["Sc", 0.0465, 0.5978, 0.683], ["Ca", 0.888, 0.4717, 0.2311], ["O", 0.0016, 0.6396, 0.3741]]}, "structure_after_r2scan": {"lattice_angstrom": [[12.133, 0.257, 0.196], [0.257, 12.592, -0.473], [0.196, -0.473, 11.967]], "sites_fractional": [["O", 0.706, 0.0898, 0.2038], ["Ca", 0.6341, 0.8229, 0.9436], ["O", 0.3056, 0.0566, 0.6301], ["O", 0.626, 0.2413, 0.9673], ["Ca", 0.3174, 0.9666, 0.1219], ["O", 0.2821, 0.4275, 0.3946], ["Sc", 0.9917, 0.0558, 0.4508], ["Sc", 0.4317, 0.5184, 0.3455], ["Ca", 0.2067, 0.7632, 0.7785], ["Sc", 0.8687, 0.5737, 0.4932], ["O", 0.4638, 0.153, 0.7777], ["Ca", 0.1147, 0.3687, 0.4744], ["O", 0.5891, 0.8103, 0.6123], ["Ca", 0.4215, 0.7444, 0.588], ["O", 0.1777, 0.5062, 0.6267], ["Sc", 0.5983, 0.7782, 0.1971], ["Ca", 0.9808, 0.8054, 0.5241], ["Ca", 0.4839, 0.97, 0.6891], ["O", 0.7186, 0.1343, 0.7122], ["Ca", 0.8004, 0.9601, 0.2825], ["O", 0.1171, 0.5178, 0.1315], ["O", 0.7842, 0.7325, 0.8738], ["Sc", 0.8765, 0.6948, 0.2987], ["O", 0.4778, 0.1417, 0.1679], ["O", 0.2655, 0.2861, 0.631], ["Ca", 0.9404, 0.8079, 0.7956], ["O", 0.5009, 0.3225, 0.6234], ["O", 0.9409, 0.8245, 0.2382], ["Ca", 0.4714, 0.142, 0.9649], ["O", 0.0038, 0.2624, 0.7296], ["Sc", 0.6942, 0.1492, 0.5533], ["Ca", 0.2089, 0.195, 0.0198], ["O", 0.9782, 0.9656, 0.0878], ["O", 0.9265, 0.6631, 0.6315], ["O", 0.3731, 0.8461, 0.4491], ["O", 0.7849, 0.568, 0.342], ["O", 0.3927, 0.4471, 0.1827], ["Ca", 0.7265, 0.0857, 0.8956], ["Ca", 0.4931, 0.9572, 0.3952], ["O", 0.718, 0.5664, 0.5679], ["Sc", 0.0523, 0.3648, 0.1205], ["Ca", 0.3816, 0.2793, 0.2696], ["Ca", 0.8787, 0.8133, 0.0587], ["O", 0.4563, 0.5695, 0.5066], ["Ca", 0.8791, 0.3014, 0.3919], ["Ca", 0.8631, 0.3766, 0.6845], ["Sc", 0.5869, 0.0119, 0.1365], ["O", 0.8146, 0.7501, 0.4514], ["O", 0.2039, 0.832, 0.1801], ["Sc", 0.0956, 0.1901, 0.2646], ["O", 0.7979, 0.3006, 0.2284], ["Ca", 0.1524, 0.3783, 0.7638], ["O", 0.1589, 0.7559, 0.5953], ["O", 0.8586, 0.1938, 0.9479], ["Ca", 0.6008, 0.2828, 0.777], ["Ca", 0.5228, 0.5406, 0.1045], ["O", 0.4761, 0.8941, 0.1999], ["O", 0.7335, 0.4024, 0.8327], ["O", 0.1309, 0.3488, 0.9482], ["Ca", 0.8721, 0.1486, 0.1366], ["Ca", 0.251, 0.0054, 0.811], ["O", 0.0313, 0.3553, 0.2913], ["Ca", 0.6396, 0.6704, 0.4333], ["Ca", 0.7448, 0.7163, 0.6812], ["O", 0.1051, 0.8996, 0.8499], ["O", 0.8772, 0.637, 0.1114], ["O", 0.585, 0.9973, 0.9688], ["O", 0.0775, 0.194, 0.4492], ["Sc", 0.2355, 0.4628, 0.2291], ["O", 0.2632, 0.6173, 0.3032], ["Sc", 0.7568, 0.3367, 0.9729], ["O", 0.8756, 0.9696, 0.8742], ["Ca", 0.8885, 0.0386, 0.6992], ["Ca", 0.0204, 0.5412, 0.9685], ["O", 0.6469, 0.8523, 0.3467], ["Sc", 0.0157, 0.011, 0.9384], ["Sc", 0.0742, 0.9405, 0.2254], ["O", 0.9848, 0.4723, 0.7931], ["O", 0.68, 0.4544, 0.077], ["Ca", 0.7508, 0.5852, 0.9658], ["O", 0.3176, 0.0545, 0.9729], ["Ca", 0.6275, 0.2687, 0.2], ["Ca", 0.3485, 0.7666, 0.2812], ["O", 0.8443, 0.8728, 0.6553], ["Ca", 0.1078, 0.6863, 0.2158], ["O", 0.7475, 0.2916, 0.5329], ["Ca", 0.7219, 0.896, 0.5256], ["O", 0.5163, 0.6482, 0.2735], ["O", 0.0399, 0.2051, 0.0992], ["O", 0.0763, 0.9225, 0.3955], ["O", 0.8175, 0.0465, 0.483], ["Ca", 0.6144, 0.4199, 0.5154], ["O", 0.7048, 0.8713, 0.1189], ["O", 0.5441, 0.0756, 0.5367], ["Ca", 0.1372, 0.1583, 0.6365], ["O", 0.1046, 0.1275, 0.8702], ["O", 0.0447, 0.014, 0.6008], ["O", 0.5266, 0.3809, 0.347], ["O", 0.5928, 0.6868, 0.0425], ["Sc", 0.4064, 0.1868, 0.6331], ["O", 0.0706, 0.6671, 0.8449], ["O", 0.2204, 0.2992, 0.1859], ["Ca", 0.1757, 0.6149, 0.473], ["O", 0.358, 0.8524, 0.7387], ["O", 0.1892, 0.0625, 0.2184], ["Ca", 0.2125, 0.9166, 0.5342], ["O", 0.9611, 0.0895, 0.2888], ["Sc", 0.9983, 0.2587, 0.8971], ["O", 0.917, 0.3977, 0.0254], ["Ca", 0.3524, 0.4297, 0.5739], ["O", 0.9453, 0.4373, 0.5243], ["Sc", 0.0398, 0.5808, 0.7049], ["Ca", 0.8211, 0.4683, 0.1885], ["O", 0.0111, 0.6463, 0.3804]]}, "run_times": ["r²SCAN and HSE06 on the channel's crystal in our DFT code (8 atoms): 8 s on 16 vCPUs (Intel Xeon).", "melt, quench and vibrations of the glass with PET-MAD, 6 runs (114 atoms): 2,068 to 5,602 s each on 4 vCPUs (AMD EPYC).", "r²SCAN relaxation of the glass in our DFT code, 6 runs (114 atoms): 132 to 602 s each on 16 vCPUs (AMD EPYC, Intel Xeon).", "levels of the glass in our DFT code, once with HSE06 and twice with dielectric-dependent PBE0, 6 runs (114 atoms): 355 to 1,069 s each on 16 vCPUs (AMD EPYC, Intel Xeon).", "melt and quench of the insulator on the channel with PET-MAD, 10 runs (281 atoms): 759 to 2,661 s each on 16 vCPUs (AMD EPYC, Intel Xeon).", "r²SCAN relaxation of the stack in our DFT code, 10 runs (377 atoms): 207 to 1,723 s each on 16 vCPUs (AMD EPYC, Intel Xeon)."]}